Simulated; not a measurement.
{"formula": "Cs2SnI2Cl4", "space_group": "I4/mmm", "property": "orbital make-up of the electronic states", "method": {"name": "r²SCAN+rVV10, with Löwdin's projections of the states", "program": "our DFT code", "known_error": "In our tests on 61 crystals, our DFT code and VASP agreed within 0.05 eV on a centre and 1 point on a share nine times in ten, but another choice of orbitals often changes a share by 10 to 60% of itself, and typically moves a centre by 0.1 eV, or by 0.3 for an early metal's d and 0.7 for a metal's p."}, "notes": ["Our DFT code projects the states on free atoms' orbitals, made orthogonal by Löwdin's method, and our own script averages over energy, so counts and shares are approximate.", "A shell's centre is the mean energy of the middle 80% of its filled states, over all its element's atoms, and its marks are the means around their 10% and 90% points. Its count includes its share of the bonds, so a formally empty shell has one too.", "Energies are from the valence-band top, and states are counted down to −17 eV. A shell may have gaps between its marks, so its centre is a mean and needn't be a level. Weight in a distant band can pull a mark far out, and the centre too.", "The shares of the highest filled and the lowest empty state are means over any states that are degenerate with them. Those within 0.3 eV can differ, since a flatter band nearby can outweigh that state.", "The rest of the states lies in shells that aren't named, such as most elements' outer s, or in no orbital, as between the atoms. Most metals' empty p shells aren't projected on, so their neighbours' counts and shares take in part of that weight.", "The empty d shell of Cs isn't projected on, so the other atoms' shares take in part of that weight.", "These states are calculated without spin–orbit coupling, which would split Cs 5p, I 5p and Sn 5p.", "The remaining notes are on the crystal's structure and ground state.", "The gap of a halide in r²SCAN+rVV10 is typically 25 to 35% too narrow, by our tests.", "With spin–orbit coupling a gap in r²SCAN+rVV10 is usually too narrow, so it needn't be nearer the real one than the gap without."], "values": {"filled_shells": {"Cs 5p": {"electrons_per_atom": 6.0, "centre_eV": -6.87, "lower_mark_eV": -7.0, "upper_mark_eV": -6.8}, "Sn 5s": {"electrons_per_atom": 1.1, "centre_eV": -7.81, "lower_mark_eV": -14.9, "upper_mark_eV": -6.3}, "Sn 5p": {"electrons_per_atom": 1.9, "centre_eV": null, "lower_mark_eV": null, "upper_mark_eV": -2.7}, "I 5p": {"electrons_per_atom": 5.3, "centre_eV": -0.88, "lower_mark_eV": -3.0, "upper_mark_eV": -0.3}, "Cl 3p": {"electrons_per_atom": 5.5, "centre_eV": -2.17, "lower_mark_eV": -4.1, "upper_mark_eV": -1.0}}, "shares_within_0.3_eV_of_the_valence_band_top_percent": {"I 5p": 74, "Cl 3p": 24, "the rest": 1}, "shares_within_0.3_eV_of_the_conduction_band_bottom_percent": {"Sn 5s": 39, "Cl 3p": 34, "I 5p": 17, "Sn 5p": 1, "the rest": 9}, "shares_of_the_highest_filled_state_percent": {"I 5p": 75, "Cl 3p": 24, "the rest": 1}, "shares_of_the_lowest_empty_state_percent": {"Sn 5s": 40, "Cl 3p": 35, "I 5p": 14, "the rest": 11}}, "structure": {"cell": {"a": 7.911, "c": 10}, "sites": [["Cs", "4d", 0, 0.5, 0.25], ["Sn", "2a", 0, 0, 0], ["I", "4e", 0, 0, 0.2818], ["Cl", "8h", 0.2212, 0.2212, 0]], "relaxed_in": "r²SCAN+rVV10", "starting_structure": "a calculated one, made by putting other elements into a structure from the Materials Project or the Crystallography Open Database and relaxing it with the learned potential PET-OMat"}, "ground_state": {"method": "r²SCAN+rVV10", "program": "our DFT code", "energy_above_hull_meV_per_atom": 19, "magnetic_order": "none"}, "notes_on_the_results": {"notes": ["Part of Sn 5p lies far down, among the s bands, which pull its lower mark down to −14.6 eV, and can pull its centre too, which comes out at −6.39 eV, so neither is given as a value.", "The highest energy at which Cs 5p holds most of the states is −6.75 eV, with no empty range between that and the next filled states."]}, "run_times": {"this_property": ["Our DFT code, r²SCAN+rVV10 single point with density of states (9 atoms, 5×5×5 k-mesh, 10×10×10 k-mesh for the density of states): 30 s on 16 vCPUs (Intel Xeon)."]}}